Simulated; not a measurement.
{"formula": "FeF2·2H2O", "space_group": "C2/m", "property": "orbital make-up of the electronic states", "method": {"name": "r²SCAN+U+rVV10 (U = 2.5 eV on Fe), with Löwdin's projections of the states", "program": "our DFT code", "known_error": "In our tests on eleven compounds of Cr to Ni, VASP's U, which acts on other orbitals than our DFT code's, gave the d states 1 to 9 points more of the valence edge, in one made the lowest empty state another band's, and moved the d states' centre up by up to 0.4 eV and the anion's p down by up to 0.6 in the five where those were compared, while another choice of orbitals often changes a share by 10 to 60% of itself."}, "notes": ["Our DFT code projects the states on free atoms' orbitals, made orthogonal by Löwdin's method, and our own script averages over energy, so counts and shares are approximate.", "A shell's centre is the mean energy of the middle 80% of its filled states, over all its element's atoms, and its marks are the means around their 10% and 90% points. Its count includes its share of the bonds, so a formally empty shell has one too.", "What a shell has below the lowest energy that is counted, as in the 2s bands of N, O and F, is left out, so its count can be short.", "Energies are from the valence-band top, and states are counted down to −12 eV. A shell may have gaps between its marks, so its centre is a mean and needn't be a level. Weight in a distant band can pull a mark far out, and the centre too.", "The U lowers the filled states of the shell that it acts on and raises the empty ones, so these figures depend on its size.", "The shares of the highest filled and the lowest empty state are means over any states that are degenerate with them. Those within 0.3 eV can differ, since a flatter band nearby can outweigh that state.", "The rest of the states lies in shells that aren't named, such as most elements' outer s, or in no orbital, as between the atoms. At the lowest empty state it is so large that the named shells are a poor description. Most metals' empty p shells aren't projected on, so their neighbours' counts and shares take in part of that weight.", "The remaining notes are on the crystal's structure and ground state.", "In our tests on oxides, the gap in r²SCAN with a U missed measured ones by 0.5 eV on average, and was about as often too wide as too narrow.", "r²SCAN+U+rVV10 can choose the wrong magnetic order, or give one to a crystal that really has none."], "caution": "The crystal's structure or ground state is in some doubt; see the notes after the results.", "values": {"filled_shells": {"Fe 3d": {"electrons_per_atom": 6.2, "centre_eV": -3.25, "lower_mark_eV": -6.5, "upper_mark_eV": -0.3}, "O 2p": {"electrons_per_atom": 5.1, "centre_eV": -5.79, "lower_mark_eV": -9.3, "upper_mark_eV": -2.9}, "H 1s": {"electrons_per_atom": 0.3, "centre_eV": -8.91, "lower_mark_eV": -9.5, "upper_mark_eV": -6.4}, "F 2p": {"electrons_per_atom": 5.7, "centre_eV": -5.23, "lower_mark_eV": -6.9, "upper_mark_eV": -3.5}}, "shares_within_0.3_eV_of_the_valence_band_top_percent": {"Fe 3d": 95, "F 2p": 3, "H 1s": 1}, "shares_within_0.3_eV_of_the_conduction_band_bottom_percent": {"Fe 3d": 86, "F 2p": 3, "H 1s": 3, "the rest": 9}, "shares_of_the_highest_filled_state_percent": {"Fe 3d": 95, "F 2p": 4, "H 1s": 1}, "shares_of_the_lowest_empty_state_percent": {"H 1s": 25, "Fe 3d": 16, "F 2p": 1, "the rest": 58}}, "structure": {"cell": {"a": 6.292, "b": 7.805, "c": 3.176, "beta": 100.72}, "sites": [["Fe", "2a", 0, 0, 0], ["O", "4g", 0, 0.2666, 0], ["H", "8j", 0.1044, 0.3406, 0.1807], ["F", "4i", 0.2208, 0, 0.5969]], "relaxed_in": "r²SCAN+U+rVV10 (U = 2.5 eV on Fe)", "starting_structure": "a calculated one, made by putting other elements into a structure from the Materials Project or the Crystallography Open Database and relaxing it with the learned potential PET-OMat"}, "ground_state": {"method": "r²SCAN+U+rVV10", "program": "our DFT code", "energy_above_hull_meV_per_atom": 0, "magnetic_order": "antiferromagnetic"}, "notes_on_the_results": {"notes": ["The remaining notes are on the crystal's structure and ground state.", "The electrons with a U may settle in several states, and this is the lowest that a search found in this cell."]}, "run_times": {"this_property": ["Our DFT code, r²SCAN+U+rVV10 single point with density of states (18 atoms, 128 k-points, 1,134-point k-mesh for the density of states, spin-polarised): 43 s on 16 vCPUs (Intel Xeon)."]}}